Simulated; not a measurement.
{"formula": "CaAu2SnSe4", "space_group": "I222", "property": "band gap under pressure", "method": {"name": "r²SCAN+rVV10, from cells of slightly less and more volume with the shape and atoms relaxed, at 0 K", "program": "dft", "known_error": "In our tests of r²SCAN on nine mostly stiff crystals without moments, the gap's dE/d ln V was on average 1.0 eV from the measured one and its dE/dP 7 meV per GPa, though a soft crystal's error per GPa can be many times that."}, "notes": ["Its molecules, chains or layers are only weakly bound to one another, so the modulus, and any slope per GPa, is rough.", "The slopes leave out spin–orbit coupling, which can change them.", "The remaining notes are on the crystal's structure and ground state.", "The gap in r²SCAN+rVV10 is typically 20 to 30% too narrow, by our tests."], "caution": "Some of these results are doubtful; see the notes after them.", "structure": {"cell": {"a": 6.697, "b": 7.294, "c": 8.876}, "sites": [["Ca", "2a", 0, 0, 0], ["Au", "4h", 0.5, 0.2853, 0], ["Sn", "2d", 0, 0.5, 0], ["Se", "8k", 0.2111, 0.288, 0.8337]], "relaxed_in": "r²SCAN+rVV10", "starting_structure": "a calculated one from the Alexandria database"}, "values": {"gap_slope_with_pressure_meV_per_GPa": -172, "gap_slope_with_log_volume_eV": 4.3, "least_direct_gap_slope_with_log_volume_eV": 4.29, "hydrostatic_bulk_modulus_GPa": 25.0}, "ground_state": {"method": "r²SCAN+rVV10", "program": "dft", "energy_above_hull_meV_per_atom": 93, "band_gap_eV": 1.34, "band_gap_with_spin_orbit_eV": 1.29, "magnetic_order": "none"}, "notes_on_the_results": {"notes": ["With 2% less and more volume (steps of 0.02 in ln V), and the shape and atoms relaxed, the pressure changes by +0.54 and −0.46 GPa, which is a bulk modulus of 25.0 GPa. Each 1% of volume changes a by 0.06%, b by 0.29% and c by 0.65%.", "The r²SCAN+rVV10 gap changes by −91 meV when squeezed and by +81 meV when stretched, so dE/d ln V is 4.30 eV and dE/dP is −171.8 meV per GPa.", "The least direct gap changes by −88 meV when squeezed and by +84 meV when stretched, so its dE/d ln V is 4.29 eV and its dE/dP is −171.2 meV per GPa.", "In this method a strain lowers the structure's energy, so it is mechanically unstable, and these results are for it with its symmetry kept."]}, "run_times": {"this_property": ["r²SCAN+rVV10 relaxation in a fixed cell, 8 runs (8 atoms, 192 k-points): from 8 s (1 step) to 20 s (5 steps) on 16 vCPUs (AMD EPYC), summing to 1.7 min.", "r²SCAN+rVV10 single point with band energies, 3 runs (8 atoms, bands at 37 k-points): from 17 s (45 k-points) to 18 s (48 k-points) on 4 vCPUs (AMD EPYC), summing to 53 s.", "Together these used 30 vCPU-minutes."]}}